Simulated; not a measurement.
{"material": "amorphous Mg₁O₀.₈₆N₀.₁ on GaAs", "family": "amorphous insulators on silicon, germanium and other cubic channels", "design": {"channel": "GaAs", "host": "Mg", "guest": null, "share": 0.4, "nitrogen": 0.1}, "what": "one periodic stack of amorphous Mg₁O₀.₈₆N₀.₁ and GaAs(001), with two interfaces", "formula": "Ga48Mg88As40N10O85", "method": "A stack is periodic, with two abrupt interfaces on GaAs(001), and has no native oxide, interlayer, hydrogen or fixed charge. Both of the channel's faces end in Ga. The insulator has just enough extra anions to take the electrons of the faces' cut bonds. The insulator was melted and quenched between the faces by the learned potential PET-MAD, with every mass set to 25 u, under restraints that keep the channel whole, its back bonds free of anions, the anions apart and the film unpolarised. Then r²SCAN relaxed it for up to about eight steps at one k-point, with the channel's inner planes held, and lined up the two sides by the potentials at their atoms. The insulator's edges are medians over 6 cells of the glass alone, which PET-MAD quenched and r²SCAN relaxed. They are from PBE0 with 1/ε∞ of exact exchange, in one snapshot of PET-MAD's zero-point and 300 K vibrations. The channel's edges are HSE06's at r²SCAN's lattice, with the valence edge raised as spin–orbit coupling raises r²SCAN's. The code is our DFT code, but for the channel's lattice and spin–orbit shift and the glass's ε∞, which are VASP's.", "check_against_measurements": {"summary": "This method failed its check, against internal photoemission from one group on 12 channels and photoemission from seven groups on silicon. Between channels, a change in the insulator's conduction edge over the channel's valence edge was 0.68 eV off (root mean square), where 0.5 was allowed and predicting no change gives 0.70. A change of insulator was 0.69 eV off for electrons, against 0.64, and 0.87 for holes, against 0.92. Without silica, both were about twice as far off as predicting no change. Against internal photoemission, the conduction edges of insulators other than silica lay 0.5 eV too low on silicon, on average, and 0.5 eV too high on germanium. Barriers for holes were 0.7 eV too high on average, and Al₂O₃'s and HfO₂'s on silicon 0.9 to 2.3 eV too high. Nine of the alloy channels weren't compared, SiGe among them. The channel's gap, which the barrier for electrons subtracts, is unchecked, as are the density, the permittivity and the bonds.", "properties": {}}, "caveats": ["The potential feels no long-range field, and it sets where the ions near the interface end up, and so the interface's dipole. Melting eight pairs again in r²SCAN moved their mean barriers by up to 0.7 eV, and the standard errors leave that out.", "A stack has a gap if r²SCAN gives it over 0.3 eV at its one k-point. The others are averaged in, and the mean is unsound if they are the majority.", "By our own rule, a cell is partly crystallised if its cations' strongest Bragg peak is over half a perfect crystal's. Glassy ones have 0.15 to 0.4 of it, and some lie between.", "The hybrid's gaps of these glasses can miss those of real films by about 2 eV either way. Silica's is 9.9 eV against a measured 8.9 (Afanas'ev and Stesmans, 2000)."], "this_stack": {"electron_barrier_ev": 1.574, "hole_barrier_ev": 1.38, "r2scan_gap_at_one_k_point_ev": 1.561}, "mean_of_all_stacks": {"electron_barrier_ev": 1.201, "hole_barrier_ev": 1.752, "percent_with_a_gap": 90.0}, "partly_crystallised": false, "strongest_bragg_peak_of_the_cations": 0.208, "mean_atom_of_the_channel_faces": {"bonds_to_insulator_anions": 1.938, "bonds_to_insulator_cations": 0.562, "bonds_along_the_face": 0.0, "share_with_under_four_bonds": 0.062}, "largest_force_left_ev_angstrom": 0.045, "quench_ps": 14.7, "structure_from_learned_potential": {"lattice_angstrom": [[11.336, 0.0, 0.0], [0.0, 11.336, 0.0], [0.0, 0.0, 33.135]], "sites_fractional": [["Ga", 0.0366, 0.0309, 0.4262], ["Ga", 0.2343, 0.2553, 0.4327], ["Ga", 0.0342, 0.5341, 0.4246], ["Ga", 0.2524, 0.7497, 0.4222], ["Ga", 0.5522, 0.0207, 0.4271], ["Ga", 0.7608, 0.2436, 0.421], ["Ga", 0.5295, 0.5398, 0.4349], ["Ga", 0.7292, 0.7287, 0.4307], ["As", 0.1344, 0.3844, 0.3841], ["As", 0.3781, 0.1264, 0.3931], ["As", 0.1292, 0.8819, 0.3822], ["As", 0.3827, 0.6204, 0.3858], ["As", 0.631, 0.3889, 0.3877], ["As", 0.8845, 0.1181, 0.3825], ["As", 0.6377, 0.8739, 0.3832], ["As", 0.8738, 0.6254, 0.3859], ["Ga", 0.005, 0.2559, 0.3418], ["Ga", 0.2588, 0.0082, 0.3424], ["Ga", 0.9976, 0.7526, 0.342], ["Ga", 0.2566, 0.5044, 0.3407], ["Ga", 0.5012, 0.2558, 0.3459], ["Ga", 0.7529, 0.0001, 0.3398], ["Ga", 0.5019, 0.7524, 0.3424], ["Ga", 0.7531, 0.5014, 0.3415], ["As", 0.125, 0.125, 0.2994], ["As", 0.375, 0.375, 0.2994], ["As", 0.125, 0.625, 0.2994], ["As", 0.375, 0.875, 0.2994], ["As", 0.625, 0.125, 0.2994], ["As", 0.875, 0.375, 0.2994], ["As", 0.625, 0.625, 0.2994], ["As", 0.875, 0.875, 0.2994], ["Ga", 0.0, 0.0, 0.2566], ["Ga", 0.25, 0.25, 0.2566], ["Ga", 0.0, 0.5, 0.2566], ["Ga", 0.25, 0.75, 0.2566], ["Ga", 0.5, 0.0, 0.2566], ["Ga", 0.75, 0.25, 0.2566], ["Ga", 0.5, 0.5, 0.2566], ["Ga", 0.75, 0.75, 0.2566], ["As", 0.125, 0.375, 0.2138], ["As", 0.375, 0.125, 0.2138], ["As", 0.125, 0.875, 0.2138], ["As", 0.375, 0.625, 0.2138], ["As", 0.625, 0.375, 0.2138], ["As", 0.875, 0.125, 0.2138], ["As", 0.625, 0.875, 0.2138], ["As", 0.875, 0.625, 0.2138], ["Ga", 0.0, 0.25, 0.1711], ["Ga", 0.25, 0.0, 0.1711], ["Ga", 0.0, 0.75, 0.1711], ["Ga", 0.25, 0.5, 0.1711], ["Ga", 0.5, 0.25, 0.1711], ["Ga", 0.75, 0.0, 0.1711], ["Ga", 0.5, 0.75, 0.1711], ["Ga", 0.75, 0.5, 0.1711], ["As", 0.125, 0.125, 0.1283], ["As", 0.375, 0.375, 0.1283], ["As", 0.125, 0.625, 0.1283], ["As", 0.375, 0.875, 0.1283], ["As", 0.625, 0.125, 0.1283], ["As", 0.875, 0.375, 0.1283], ["As", 0.625, 0.625, 0.1283], ["As", 0.875, 0.875, 0.1283], ["Ga", 0.9948, 0.0123, 0.0828], ["Ga", 0.2521, 0.2442, 0.0877], ["Ga", 0.0066, 0.4965, 0.0856], ["Ga", 0.2451, 0.7525, 0.0847], ["Ga", 0.5043, 0.9925, 0.0862], ["Ga", 0.7577, 0.2483, 0.0829], ["Ga", 0.5068, 0.4976, 0.0853], ["Ga", 0.7511, 0.7488, 0.0849], ["As", 0.1284, 0.3602, 0.0437], ["As", 0.3907, 0.1309, 0.0466], ["As", 0.1418, 0.9011, 0.0404], ["As", 0.3641, 0.6067, 0.0436], ["As", 0.6524, 0.3998, 0.0414], ["As", 0.8589, 0.1134, 0.0351], ["As", 0.607, 0.8547, 0.038], ["As", 0.8862, 0.6315, 0.0426], ["Ga", 0.9764, 0.265, 0.0006], ["Ga", 0.2999, 0.0107, 0.9945], ["Ga", 0.9903, 0.79, 0.0093], ["Ga", 0.2911, 0.4391, 0.0027], ["Ga", 0.536, 0.2531, 0.01], ["Ga", 0.6416, 0.9941, 0.9847], ["Ga", 0.4522, 0.7416, 0.9973], ["Ga", 0.79, 0.5173, 0.9889], ["Mg", 0.2432, 0.3779, 0.7634], ["Mg", 0.8106, 0.6912, 0.5811], ["O", 0.4603, 0.5647, 0.7033], ["Mg", 0.648, 0.0839, 0.8047], ["O", 0.886, 0.0378, 0.9031], ["O", 0.7941, 0.9468, 0.6405], ["O", 0.966, 0.5647, 0.7586], ["Mg", 0.9941, 0.4335, 0.7188], ["Mg", 0.6148, 0.1609, 0.7022], ["Mg", 0.2799, 0.7993, 0.7514], ["Mg", 0.2837, 0.4369, 0.8433], ["Mg", 0.1832, 0.8843, 0.8452], ["O", 0.3067, 0.7901, 0.8131], ["O", 0.1116, 0.3982, 0.613], ["O", 0.7312, 0.8337, 0.5607], ["Mg", 0.8149, 0.9886, 0.5821], ["O", 0.9041, 0.4022, 0.9774], ["Mg", 0.9836, 0.8848, 0.9091], ["Mg", 0.1355, 0.6447, 0.883], ["O", 0.4102, 0.3352, 0.976], ["Mg", 0.2765, 0.4377, 0.598], ["O", 0.5513, 0.4498, 0.8896], ["Mg", 0.2133, 0.7539, 0.6401], ["Mg", 0.0573, 0.78, 0.5691], ["O", 0.4807, 0.0682, 0.6859], ["O", 0.5141, 0.4491, 0.4833], ["Mg", 0.7734, 0.9161, 0.7339], ["Mg", 0.3139, 0.7933, 0.9274], ["Mg", 0.8564, 0.1051, 0.6574], ["N", 0.7992, 0.475, 0.84], ["O", 0.1535, 0.8112, 0.9009], ["O", 0.8835, 0.7528, 0.6926], ["O", 0.0478, 0.6508, 0.8321], ["O", 0.8157, 0.0348, 0.5185], ["Mg", 0.0123, 0.9545, 0.7722], ["Mg", 0.6329, 0.3217, 0.4838], ["O", 0.4042, 0.8714, 0.8848], ["Mg", 0.0155, 0.7849, 0.4732], ["Mg", 0.0207, 0.2461, 0.7958], ["Mg", 0.356, 0.6659, 0.5689], ["Mg", 0.7645, 0.2854, 0.8361], ["Mg", 0.2504, 0.5567, 0.6951], ["O", 0.8163, 0.8076, 0.7842], ["Mg", 0.4429, 0.7064, 0.6643], ["Mg", 0.9245, 0.7767, 0.8302], ["Mg", 0.0057, 0.4786, 0.8378], ["O", 0.166, 0.1605, 0.591], ["Mg", 0.4849, 0.9973, 0.6329], ["Mg", 0.3691, 0.4663, 0.9178], ["Mg", 0.6899, 0.3868, 0.6998], ["Mg", 0.4588, 0.1731, 0.5442], ["N", 0.6013, 0.6696, 0.4613], ["O", 0.7111, 0.6649, 0.6294], ["O", 0.8173, 0.135, 0.8091], ["Mg", 0.8297, 0.1647, 0.7469], ["Mg", 0.4025, 0.7115, 0.8538], ["O", 0.2233, 0.7897, 0.5807], ["N", 0.8265, 0.1932, 0.5991], ["O", 0.5291, 0.8321, 0.632], ["O", 0.6621, 0.0575, 0.7463], ["Mg", 0.6631, 0.0892, 0.4984], ["O", 0.3268, 0.8409, 0.46], ["Mg", 0.8187, 0.2186, 0.5384], ["O", 0.0653, 0.952, 0.4774], ["O", 0.5648, 0.6318, 0.787], ["Mg", 0.577, 0.6109, 0.9185], ["Mg", 0.9903, 0.0408, 0.5249], ["O", 0.502, 0.1325, 0.5991], ["Mg", 0.608, 0.576, 0.5164], ["Mg", 0.0349, 0.5425, 0.6326], ["Mg", 0.3297, 0.9235, 0.5665], ["O", 0.8664, 0.7662, 0.885], ["Mg", 0.3991, 0.939, 0.8143], ["O", 0.0094, 0.1933, 0.6597], ["N", 0.6273, 0.2272, 0.5325], ["O", 0.1192, 0.6389, 0.6713], ["O", 0.2211, 0.4487, 0.9523], ["O", 0.7444, 0.5384, 0.7261], ["Mg", 0.4782, 0.4165, 0.6661], ["Mg", 0.4866, 0.3082, 0.7737], ["O", 0.3011, 0.583, 0.8763], ["O", 0.2729, 0.5383, 0.539], ["Mg", 0.2547, 0.0923, 0.7583], ["O", 0.0887, 0.1101, 0.7683], ["Mg", 0.2747, 0.9635, 0.6777], ["Mg", 0.8181, 0.6023, 0.6699], ["Mg", 0.6229, 0.552, 0.8374], ["O", 0.2557, 0.613, 0.752], ["Mg", 0.1075, 0.65, 0.7781], ["Mg", 0.7024, 0.1055, 0.9149], ["O", 0.3148, 0.9962, 0.6199], ["N", 0.3225, 0.2992, 0.8849], ["O", 0.2743, 0.0428, 0.8407], ["Mg", 0.8277, 0.4712, 0.7774], ["O", 0.842, 0.7649, 0.4707], ["Mg", 0.9262, 0.0594, 0.8465], ["O", 0.3357, 0.5964, 0.6284], ["N", 0.7447, 0.5796, 0.9384], ["O", 0.3465, 0.3021, 0.5604], ["O", 0.1294, 0.6605, 0.4476], ["N", 0.6038, 0.1472, 0.9715], ["O", 0.764, 0.5623, 0.5431], ["Mg", 0.6029, 0.635, 0.7284], ["N", 0.6433, 0.3896, 0.6376], ["O", 0.3411, 0.235, 0.7586], ["Mg", 0.9936, 0.3007, 0.4784], ["O", 0.5272, 0.1229, 0.89], ["O", 0.3388, 0.3154, 0.6513], ["O", 0.4382, 0.6632, 0.9473], ["Mg", 0.4129, 0.574, 0.7663], ["O", 0.02, 0.6894, 0.5215], ["O", 0.5756, 0.9316, 0.8219], ["Mg", 0.2291, 0.2629, 0.9383], ["O", 0.2287, 0.121, 0.6963], ["O", 0.9038, 0.3242, 0.7598], ["Mg", 0.4969, 0.2823, 0.8631], ["O", 0.3642, 0.9575, 0.7563], ["O", 0.9603, 0.6942, 0.6083], ["O", 0.5974, 0.2546, 0.8151], ["Mg", 0.4809, 0.8106, 0.486], ["O", 0.1393, 0.3779, 0.8125], ["O", 0.0562, 0.2534, 0.9489], ["Mg", 0.377, 0.21, 0.7003], ["O", 0.5929, 0.9439, 0.4773], ["Mg", 0.364, 0.4118, 0.5144], ["Mg", 0.2011, 0.2007, 0.8498], ["O", 0.7747, 0.2569, 0.8956], ["Mg", 0.6831, 0.8189, 0.6599], ["O", 0.6666, 0.9176, 0.9336], ["O", 0.391, 0.4353, 0.7976], ["Mg", 0.1279, 0.0064, 0.6124], ["Mg", 0.9421, 0.2017, 0.9076], ["Mg", 0.332, 0.1811, 0.6109], ["Mg", 0.5746, 0.7767, 0.579], ["Mg", 0.1589, 0.2917, 0.6647], ["O", 0.9081, 0.0196, 0.725], ["Mg", 0.2436, 0.973, 0.4826], ["Mg", 0.7812, 0.7804, 0.9365], ["Mg", 0.8521, 0.6862, 0.7447], ["O", 0.814, 0.2976, 0.471], ["N", 0.63, 0.8081, 0.7209], ["Mg", 0.9367, 0.8451, 0.6432], ["O", 0.3113, 0.0629, 0.5254], ["O", 0.579, 0.7011, 0.8676], ["Mg", 0.7515, 0.8739, 0.5053], ["O", 0.0079, 0.217, 0.5293], ["O", 0.0268, 0.2013, 0.8548], ["O", 0.0027, 0.4789, 0.4771], ["O", 0.9278, 0.8271, 0.9624], ["O", 0.0165, 0.9225, 0.8318], ["Mg", 0.0488, 0.4349, 0.9451], ["O", 0.9949, 0.9447, 0.5742], ["Mg", 0.6411, 0.5276, 0.601], ["O", 0.4434, 0.8163, 0.5427], ["Mg", 0.8862, 0.5908, 0.5046], ["Mg", 0.7194, 0.4139, 0.9063], ["O", 0.101, 0.8135, 0.7559], ["O", 0.0196, 0.5174, 0.8967], ["O", 0.305, 0.0989, 0.9458], ["O", 0.317, 0.7981, 0.6892], ["O", 0.6333, 0.1578, 0.4438], ["Mg", 0.368, 0.0399, 0.8908], ["O", 0.9109, 0.4613, 0.6653], ["O", 0.7692, 0.2269, 0.6917], ["O", 0.2495, 0.317, 0.4828], ["Mg", 0.5166, 0.9487, 0.7278], ["Mg", 0.0177, 0.243, 0.5982], ["O", 0.3599, 0.8681, 0.978], ["Mg", 0.0618, 0.7747, 0.7013], ["O", 0.0945, 0.1717, 0.4457], ["Mg", 0.139, 0.5728, 0.5059], ["Mg", 0.4579, 0.194, 0.9392], ["Mg", 0.8229, 0.3279, 0.6416], ["N", 0.0954, 0.9112, 0.6625], ["O", 0.164, 0.403, 0.7112], ["O", 0.5286, 0.6078, 0.5663], ["Mg", 0.6398, 0.7924, 0.7921], ["O", 0.5375, 0.3134, 0.7161], ["Mg", 0.8658, 0.5958, 0.8893], ["Mg", 0.2055, 0.2145, 0.5359], ["Mg", 0.6383, 0.2411, 0.5964], ["Mg", 0.0622, 0.0726, 0.6998], ["Mg", 0.5771, 0.8768, 0.881]]}, "structure_after_r2scan": {"lattice_angstrom": [[11.336, 0.0, 0.0], [0.0, 11.336, 0.0], [0.0, 0.0, 33.135]], "sites_fractional": [["Ga", 0.029, 0.0282, 0.4265], ["Ga", 0.2275, 0.2519, 0.4329], ["Ga", 0.0281, 0.5306, 0.4238], ["Ga", 0.245, 0.7476, 0.4216], ["Ga", 0.5431, 0.0169, 0.4267], ["Ga", 0.7511, 0.2404, 0.4213], ["Ga", 0.5221, 0.5377, 0.4348], ["Ga", 0.7206, 0.7264, 0.4306], ["As", 0.131, 0.3824, 0.3839], ["As", 0.3728, 0.1247, 0.393], ["As", 0.1244, 0.882, 0.3819], ["As", 0.378, 0.6198, 0.3857], ["As", 0.6259, 0.3878, 0.3874], ["As", 0.8788, 0.1177, 0.383], ["As", 0.6332, 0.8727, 0.3831], ["As", 0.8683, 0.6245, 0.3858], ["Ga", 0.0026, 0.2535, 0.3421], ["Ga", 0.2571, 0.0067, 0.3426], ["Ga", 0.9948, 0.7505, 0.3423], ["Ga", 0.2544, 0.5024, 0.3407], ["Ga", 0.4983, 0.2533, 0.3459], ["Ga", 0.7505, 0.9978, 0.34], ["Ga", 0.4994, 0.7503, 0.3424], ["Ga", 0.7507, 0.499, 0.3414], ["As", 0.125, 0.125, 0.2994], ["As", 0.375, 0.375, 0.2994], ["As", 0.125, 0.625, 0.2994], ["As", 0.375, 0.875, 0.2994], ["As", 0.625, 0.125, 0.2994], ["As", 0.875, 0.375, 0.2994], ["As", 0.625, 0.625, 0.2994], ["As", 0.875, 0.875, 0.2994], ["Ga", 0.0, 0.0, 0.2566], ["Ga", 0.25, 0.25, 0.2566], ["Ga", 0.0, 0.5, 0.2566], ["Ga", 0.25, 0.75, 0.2566], ["Ga", 0.5, 0.0, 0.2566], ["Ga", 0.75, 0.25, 0.2566], ["Ga", 0.5, 0.5, 0.2566], ["Ga", 0.75, 0.75, 0.2566], ["As", 0.125, 0.375, 0.2138], ["As", 0.375, 0.125, 0.2138], ["As", 0.125, 0.875, 0.2138], ["As", 0.375, 0.625, 0.2138], ["As", 0.625, 0.375, 0.2138], ["As", 0.875, 0.125, 0.2138], ["As", 0.625, 0.875, 0.2138], ["As", 0.875, 0.625, 0.2138], ["Ga", 0.0, 0.25, 0.1711], ["Ga", 0.25, 0.0, 0.1711], ["Ga", 0.0, 0.75, 0.1711], ["Ga", 0.25, 0.5, 0.1711], ["Ga", 0.5, 0.25, 0.1711], ["Ga", 0.75, 0.0, 0.1711], ["Ga", 0.5, 0.75, 0.1711], ["Ga", 0.75, 0.5, 0.1711], ["As", 0.125, 0.125, 0.1283], ["As", 0.375, 0.375, 0.1283], ["As", 0.125, 0.625, 0.1283], ["As", 0.375, 0.875, 0.1283], ["As", 0.625, 0.125, 0.1283], ["As", 0.875, 0.375, 0.1283], ["As", 0.625, 0.625, 0.1283], ["As", 0.875, 0.875, 0.1283], ["Ga", 0.9925, 0.0115, 0.0831], ["Ga", 0.2509, 0.245, 0.0881], ["Ga", 0.0054, 0.4972, 0.0852], ["Ga", 0.2448, 0.7503, 0.0841], ["Ga", 0.5034, 0.9918, 0.086], ["Ga", 0.7567, 0.2467, 0.0835], ["Ga", 0.5035, 0.499, 0.0851], ["Ga", 0.7505, 0.7489, 0.0846], ["As", 0.1229, 0.3565, 0.0446], ["As", 0.3844, 0.1275, 0.0475], ["As", 0.1347, 0.8969, 0.0403], ["As", 0.3552, 0.5984, 0.0437], ["As", 0.6466, 0.3938, 0.0427], ["As", 0.8517, 0.1074, 0.037], ["As", 0.601, 0.8491, 0.039], ["As", 0.8804, 0.6274, 0.0425], ["Ga", 0.9668, 0.2593, 0.0035], ["Ga", 0.2883, 0.007, 0.996], ["Ga", 0.9805, 0.7872, 0.0087], ["Ga", 0.285, 0.426, 0.0012], ["Ga", 0.5303, 0.2466, 0.0109], ["Ga", 0.621, 0.9818, 0.9834], ["Ga", 0.4415, 0.7375, 0.9987], ["Ga", 0.7756, 0.5073, 0.9909], ["Mg", 0.2205, 0.3614, 0.7636], ["Mg", 0.7929, 0.6799, 0.5801], ["O", 0.4379, 0.5533, 0.7031], ["Mg", 0.6358, 0.0737, 0.8048], ["O", 0.8605, 0.0301, 0.9043], ["O", 0.7789, 0.9423, 0.6404], ["O", 0.9457, 0.5611, 0.759], ["Mg", 0.9755, 0.4295, 0.7195], ["Mg", 0.5999, 0.1518, 0.7023], ["Mg", 0.2648, 0.788, 0.7528], ["Mg", 0.2573, 0.4207, 0.8425], ["Mg", 0.168, 0.8683, 0.8478], ["O", 0.289, 0.7736, 0.8153], ["O", 0.0949, 0.3908, 0.6126], ["O", 0.716, 0.8259, 0.56], ["Mg", 0.7979, 0.9805, 0.5808], ["O", 0.8967, 0.3989, 0.9827], ["Mg", 0.961, 0.876, 0.9078], ["Mg", 0.1177, 0.6335, 0.8846], ["O", 0.4094, 0.3316, 0.978], ["Mg", 0.2561, 0.4379, 0.5952], ["O", 0.5261, 0.434, 0.8924], ["Mg", 0.1912, 0.7408, 0.6393], ["Mg", 0.04, 0.773, 0.5679], ["O", 0.4662, 0.0567, 0.687], ["O", 0.5032, 0.4467, 0.4827], ["Mg", 0.7671, 0.909, 0.7342], ["Mg", 0.3003, 0.7876, 0.93], ["Mg", 0.8379, 0.1059, 0.6528], ["N", 0.7783, 0.467, 0.8407], ["O", 0.1385, 0.7982, 0.9042], ["O", 0.8645, 0.7481, 0.6929], ["O", 0.0285, 0.6444, 0.834], ["O", 0.8013, 0.03, 0.518], ["Mg", 0.0078, 0.9542, 0.7772], ["Mg", 0.6189, 0.3172, 0.4829], ["O", 0.3908, 0.8586, 0.8864], ["Mg", 0.0069, 0.7817, 0.4721], ["Mg", 0.9922, 0.2439, 0.7997], ["Mg", 0.3395, 0.6636, 0.5677], ["Mg", 0.7417, 0.2796, 0.8379], ["Mg", 0.2308, 0.5506, 0.6971], ["O", 0.7994, 0.7987, 0.7852], ["Mg", 0.4208, 0.6948, 0.6627], ["Mg", 0.9036, 0.7679, 0.8315], ["Mg", 0.9853, 0.4734, 0.8392], ["O", 0.1498, 0.1482, 0.5879], ["Mg", 0.4673, 0.9898, 0.6334], ["Mg", 0.3483, 0.4431, 0.9149], ["Mg", 0.6745, 0.3776, 0.7002], ["Mg", 0.4427, 0.168, 0.5435], ["N", 0.5924, 0.668, 0.4613], ["O", 0.6938, 0.6575, 0.6291], ["O", 0.8047, 0.1335, 0.8105], ["Mg", 0.8142, 0.1579, 0.7465], ["Mg", 0.3821, 0.6939, 0.8559], ["O", 0.2057, 0.7875, 0.58], ["N", 0.8103, 0.1914, 0.5976], ["O", 0.5111, 0.8235, 0.6324], ["O", 0.6538, 0.0496, 0.7464], ["Mg", 0.6488, 0.0845, 0.4982], ["O", 0.3171, 0.8374, 0.46], ["Mg", 0.804, 0.2164, 0.5369], ["O", 0.0558, 0.949, 0.4774], ["O", 0.5454, 0.6228, 0.787], ["Mg", 0.5536, 0.5964, 0.9208], ["Mg", 0.976, 0.0362, 0.5246], ["O", 0.4851, 0.123, 0.5984], ["Mg", 0.5979, 0.5716, 0.5161], ["Mg", 0.0157, 0.534, 0.6326], ["Mg", 0.3155, 0.9203, 0.5662], ["O", 0.8432, 0.7544, 0.8864], ["Mg", 0.3859, 0.9198, 0.817], ["O", 0.9996, 0.1764, 0.6569], ["N", 0.6103, 0.2232, 0.5318], ["O", 0.0982, 0.6278, 0.6723], ["O", 0.2075, 0.4288, 0.9524], ["O", 0.7248, 0.5307, 0.726], ["Mg", 0.4576, 0.3978, 0.6688], ["Mg", 0.4678, 0.2973, 0.7739], ["O", 0.2799, 0.5649, 0.8769], ["O", 0.2589, 0.5331, 0.5382], ["Mg", 0.241, 0.0745, 0.7617], ["O", 0.0905, 0.1079, 0.7876], ["Mg", 0.2542, 0.9456, 0.6771], ["Mg", 0.7994, 0.596, 0.6702], ["Mg", 0.6043, 0.5432, 0.8372], ["O", 0.236, 0.6059, 0.7532], ["Mg", 0.0885, 0.6432, 0.7797], ["Mg", 0.6819, 0.0962, 0.9142], ["O", 0.2975, 0.9901, 0.6208], ["N", 0.2983, 0.2813, 0.8824], ["O", 0.2618, 0.021, 0.8431], ["Mg", 0.8088, 0.4643, 0.7777], ["O", 0.8336, 0.7621, 0.4702], ["Mg", 0.9116, 0.056, 0.8485], ["O", 0.3143, 0.5926, 0.6258], ["N", 0.7242, 0.5673, 0.9408], ["O", 0.3313, 0.2988, 0.5614], ["O", 0.1227, 0.6568, 0.4467], ["N", 0.5901, 0.137, 0.9726], ["O", 0.754, 0.5563, 0.5403], ["Mg", 0.5813, 0.6261, 0.7279], ["N", 0.6209, 0.3808, 0.6383], ["O", 0.3231, 0.221, 0.7596], ["Mg", 0.9812, 0.2961, 0.4773], ["O", 0.51, 0.1158, 0.8918], ["O", 0.3179, 0.295, 0.6544], ["O", 0.4211, 0.66, 0.9497], ["Mg", 0.3919, 0.5625, 0.7675], ["O", 0.0099, 0.6839, 0.5199], ["O", 0.5643, 0.9197, 0.8233], ["Mg", 0.1993, 0.2423, 0.9322], ["O", 0.2064, 0.092, 0.7029], ["O", 0.8849, 0.3181, 0.7594], ["Mg", 0.472, 0.2674, 0.8623], ["O", 0.3557, 0.9417, 0.7592], ["O", 0.9436, 0.6848, 0.6073], ["O", 0.5779, 0.2423, 0.8158], ["Mg", 0.4703, 0.8068, 0.4859], ["O", 0.1119, 0.3767, 0.8115], ["O", 0.0347, 0.2422, 0.9513], ["Mg", 0.3527, 0.1877, 0.7018], ["O", 0.5817, 0.9392, 0.4767], ["Mg", 0.3554, 0.4078, 0.5149], ["Mg", 0.1748, 0.1709, 0.8431], ["O", 0.7529, 0.2505, 0.8978], ["Mg", 0.6657, 0.8122, 0.6606], ["O", 0.6454, 0.9018, 0.9345], ["O", 0.3701, 0.4226, 0.798], ["Mg", 0.112, 0.9946, 0.6106], ["Mg", 0.917, 0.1943, 0.9105], ["Mg", 0.314, 0.1739, 0.6101], ["Mg", 0.5592, 0.7716, 0.5789], ["Mg", 0.1379, 0.2887, 0.6641], ["O", 0.9075, 0.0148, 0.7313], ["Mg", 0.2347, 0.9712, 0.4813], ["Mg", 0.7627, 0.7676, 0.9385], ["Mg", 0.8292, 0.6792, 0.7447], ["O", 0.8021, 0.2942, 0.4715], ["N", 0.6183, 0.7995, 0.7222], ["Mg", 0.9187, 0.8344, 0.642], ["O", 0.3015, 0.059, 0.5245], ["O", 0.5575, 0.6823, 0.8698], ["Mg", 0.7393, 0.8683, 0.5046], ["O", 0.9937, 0.2123, 0.5281], ["O", 0.0065, 0.2004, 0.86], ["O", 0.9946, 0.4732, 0.4757], ["O", 0.909, 0.8231, 0.9635], ["O", 0.9985, 0.912, 0.8375], ["Mg", 0.0337, 0.4249, 0.9463], ["O", 0.9761, 0.9367, 0.5733], ["Mg", 0.6122, 0.5222, 0.6038], ["O", 0.4287, 0.8123, 0.5426], ["Mg", 0.8756, 0.5873, 0.5022], ["Mg", 0.6918, 0.4029, 0.9088], ["O", 0.0868, 0.8105, 0.7572], ["O", 0.9984, 0.5095, 0.8988], ["O", 0.2894, 0.0921, 0.9473], ["O", 0.2974, 0.7829, 0.6898], ["O", 0.6232, 0.1543, 0.4433], ["Mg", 0.3554, 0.0294, 0.8919], ["O", 0.8914, 0.4538, 0.6653], ["O", 0.755, 0.2181, 0.6905], ["O", 0.2452, 0.3107, 0.4831], ["Mg", 0.5038, 0.9388, 0.7287], ["Mg", 0.0033, 0.2343, 0.5961], ["O", 0.3532, 0.8664, 0.9802], ["Mg", 0.0433, 0.7668, 0.7024], ["O", 0.0883, 0.1687, 0.4457], ["Mg", 0.1284, 0.5688, 0.504], ["Mg", 0.4414, 0.1887, 0.9407], ["Mg", 0.8002, 0.3276, 0.6391], ["N", 0.0781, 0.8953, 0.6604], ["O", 0.144, 0.394, 0.7117], ["O", 0.5132, 0.6025, 0.5653], ["Mg", 0.6231, 0.7851, 0.7896], ["O", 0.5239, 0.3026, 0.7176], ["Mg", 0.8425, 0.5838, 0.8903], ["Mg", 0.1931, 0.2091, 0.5344], ["Mg", 0.6198, 0.2345, 0.5953], ["Mg", 0.0428, 0.0482, 0.694], ["Mg", 0.563, 0.8567, 0.8812]]}, "definitions": "The barrier for holes is the channel's valence edge less the insulator's, and that for electrons is the insulator's conduction edge less the channel's. By our own rule, the glass's valence edge passes over one filled level for every 20 anions, which in oxides usually puts it 0.2 to 0.7 eV under the highest, and with nitrogen can put it further. Its conduction edge passes over up to as many empty levels that are spread over fewer than ten atoms.", "run_times": ["r²SCAN and HSE06 on the channel's crystal in our DFT code (8 atoms): 46 s on 16 vCPUs (Intel Xeon).", "melt, quench and vibrations of the glass with PET-MAD, 6 runs (133 atoms): 2,557 to 3,021 s each on 4 vCPUs (AMD EPYC).", "r²SCAN relaxation of the glass in our DFT code, 6 runs (133 atoms): 213 to 528 s each on 16 vCPUs (AMD EPYC).", "levels of the glass in our DFT code, once with HSE06 and twice with dielectric-dependent PBE0, 6 runs (133 atoms): 305 to 602 s each on 16 vCPUs (AMD EPYC).", "melt and quench of the insulator on the channel with PET-MAD, 10 runs (271 atoms): 662 to 1,746 s each on 16 vCPUs (AMD EPYC, Intel Xeon).", "r²SCAN relaxation of the stack in our DFT code, 10 runs (271 atoms): 202 to 1,113 s each on 16 vCPUs (AMD EPYC, Intel Xeon)."]}